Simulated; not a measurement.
{"formula": "V12Al3C8", "space_group": "P6_3/mcm", "property": "orbital make-up of the electronic states", "method": {"name": "r²SCAN, with Löwdin's projections of the states", "program": "our DFT code", "known_error": "In our tests on 61 crystals, our DFT code and VASP agreed within 0.05 eV on a centre and 1 point on a share nine times in ten, but another choice of orbitals often changes a share by 10 to 60% of itself, and typically moves a centre by 0.1 eV, or by 0.3 for an early metal's d and 0.7 for a metal's p."}, "notes": ["Our DFT code projects the states on free atoms' orbitals, made orthogonal by Löwdin's method, and our own script averages over energy, so counts and shares are approximate.", "A shell's centre is the mean energy of the middle 80% of its filled states, over all its element's atoms, and its marks are the means around their 10% and 90% points. Its count includes its share of the bonds, so a formally empty shell has one too.", "Energies are from the Fermi level, and states are counted down to −17 eV. A shell may have gaps between its marks, so its centre is a mean and needn't be a level. Weight in a distant band can pull a mark far out, and the centre too.", "Densities of states are of both spins, and are converged to about 5%, except beside narrow peaks and in dips. Those at the Fermi level are averaged over about 0.1 eV, so beside a steep edge they take in its tail.", "The rest of the states lies in shells that aren't named, such as most elements' outer s, or in no orbital, as between the atoms. Most metals' empty p shells aren't projected on, so their neighbours' counts and shares take in part of that weight."], "values": {"filled_shells": {"V 3d": {"electrons_per_atom": 3.9, "centre_eV": -2.98, "lower_mark_eV": -7.2, "upper_mark_eV": -0.6}, "Al 3p": {"electrons_per_atom": 2.3, "centre_eV": -3.47, "lower_mark_eV": -7.4, "upper_mark_eV": -1.5}, "C 2p": {"electrons_per_atom": 3.3, "centre_eV": -4.67, "lower_mark_eV": -6.4, "upper_mark_eV": -3.1}}, "states_at_the_fermi_level_per_eV_per_atom": 0.45, "mean_states_per_eV_per_atom_in_ranges_from_the_fermi_level": {"−1.5 to 0 eV": 0.42, "−0.3 to 0 eV": 0.4, "0 to 0.3 eV": 0.51, "0 to 1.5 eV": 0.8}, "shares_at_the_fermi_level_percent": {"V 3d": 93, "C 2p": 3, "Al 3p": 2, "the rest": 2}, "states_at_the_fermi_level_per_eV_per_atom_of_its_element": {"V 3d": 0.81, "Al 3p": 0.077, "C 2p": 0.037}}, "structure": {"cell": {"a": 5.035, "c": 22.597}, "sites": [["V", "4e", 0, 0, 0.1527], ["V", "8h", "1/3", "2/3", 0.1561], ["V", "12k", 0.3551, 0, 0.0545], ["Al", "6g", 0.3289, 0, 0.25], ["C", "4d", "1/3", "2/3", 0], ["C", "12k", 0.3332, 0, 0.6065]], "relaxed_in": "r²SCAN", "starting_structure": "a calculated one from the Materials Project"}, "ground_state": {"method": "r²SCAN", "program": "our DFT code", "energy_above_hull_meV_per_atom": 0, "magnetic_order": "none"}, "notes_on_the_results": {"notes": ["Within 1.5 eV of the Fermi level the density of states, per eV and atom and averaged over about 0.1 eV, is highest (1.37) at the upper end of that range. Within 1.5 eV of the Fermi level it is lowest (0.32) at −0.55 eV."]}, "run_times": {"this_property": ["Our DFT code, r²SCAN single point with density of states (46 atoms, 192 k-points, 675-point k-mesh for the density of states): 75 s on 16 vCPUs (AMD EPYC)."]}}